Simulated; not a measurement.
{"material": "CaGe₂ on c-BN(110)", "family": "contacts to nitride semiconductors", "design": {"semiconductor": "c-BN", "face": "(110)", "contact": "CaGe2"}, "name": "CaGe₂ on c-BN(110)", "semiconductor": "c-BN", "semiconductor_face": "(110)", "contact": "CaGe2", "contact_structure": "CaSi₂ type", "contact_space_group": "R-3m", "spin": "none, so any magnetic order is left out", "terminating_element": null, "segregated_element": null, "method": "Periodic cells of alternating semiconductor and contact, each with two interfaces and its own orientation of the contact, which takes the strain. The learned potential PET-MAD chose each cell's endings and arrangement. Our DFT code then relaxed all but the semiconductor's middle in r²SCAN (PAW, 480 eV). A barrier joins r²SCAN's Fermi level to the bulk's HSE06 band edges through the electrostatic potential in that middle, with spin–orbit coupling in the valence edge. It and the interface energy are means of the cell's two interfaces. The interface energy is against the bulk semiconductor and the strained contact, whose strain energy is the learned potential's, at the chemical potentials given, which are in the middle of any range that is left free, and against the pure element for any added atoms. That with no reservoir has each cell at the potentials that favour it least, of those that the two crystals allow. A relaxation has settled once its forces are under 0.12 eV/Å and the next step promises under 0.03 eV, or once they are under 0.35 eV/Å and two steps have gained under 0.03 eV.", "check_against_measurements": {"summary": "This method failed its comparison with measurements on such contacts. Against published electron barriers of 13 contacts on GaN and AlN, it was 1.16 eV off (root mean square), though studies of n-type and p-type layers differ by more than that among themselves. Within one study, the difference between two contacts was 1.00 eV off, which is worse than the 0.42 eV of predicting none. AlGaN₂, BN, most compounds and interface energies are unchecked. That comparison came before the search was made to favour stoichiometric faces, and a rerun of most of its cases was still worse than predicting none. The calculated gaps of GaN and AlN are 3.15 and 5.61 eV, against a measured 3.43 (Liu et al., MRS Proceedings) and 6.02 (Physical Review B 82, 075208, 2010). So these values are this method's, and aren't known to be a real contact's.", "properties": {}}, "notes": ["with one cell, the barrier is that of the arrangement found, and another search could give a different one", "every interface is clean and at 0 K; the search lets the outer 3 to 4 Å of each crystal mix, which for a reactive metal can take up most or all of the contact, as that may be only 11 Å thick", "the search is short and can miss the lowest arrangement, and the barriers have no image lowering or band bending", "the k-mesh is shifted to leave out the zone's centre, so states at a band's very edge aren't sampled; a negative barrier means that the Fermi level lies in the band, and its size is rough", "VASP supplied the band edges' small steps from the k-mesh to the true extrema, and the spin–orbit shift", "in choosing the cells, any more or less N than a stoichiometric face has was priced at whichever end of the semiconductor's range of chemical potentials favours it least"], "electron_barrier_eV": 2.03, "hole_barrier_eV": 3.75, "hse06_band_gap_eV": 5.78, "interface_energy_J_per_m2": 2.92, "interface_energy_with_no_reservoir_J_per_m2": 3.4, "values_are": "means over the cells", "cells_without_a_result": 0, "barrier_standard_error_eV": 0.27, "barrier_standard_error_is": "from the 0.27 eV by which such a contact's cells usually scatter", "chemical_potentials_against_the_elements_eV": {"B": -1.32, "N": -1.32, "Ca": -0.83, "Ge": -0.42}, "cells": [{"contact_face": "(0001)", "contact_strains_percent": [4.3, -4.2], "area_angstrom2": 55.4, "formula": "B96Ca16Ge24N96", "electron_barrier_eV": 2.03, "hole_barrier_eV": 3.75, "interface_energy_J_per_m2": 2.92, "rough_electron_barriers_at_the_semiconductors_upper_and_lower_faces_from_the_field_in_its_middle_eV": [1.94, 2.12], "k_mesh": [4, 4, 1], "largest_force_eV_per_angstrom": 0.148, "relaxation_settled": true, "thickest_mixed_layer_angstrom": 0.0, "contact_atoms": 40, "contact_atoms_over_3.6_angstrom_from_the_semiconductors": 32, "structure_from_the_learned_potential": {"lattice_angstrom": [[0.0, 7.227, 0.0], [-7.665, 0.0, 0.0], [-0.357, -1.227, 38.79]], "species": ["Ge", "Ge", "Ge", "Ge", "Ge", "Ge", "Ge", "Ge", "Ca", "Ca", "Ca", "Ca", "N", "N", "N", "N", "N", "N", "B", "B", "B", "B", "B", "B", "N", "N", "N", "N", "N", "N", "B", "B", "B", "B", "B", "B", "N", "N", "N", "N", "N", "N", "B", "B", "B", "B", "B", "B", "N", "N", "N", "N", "N", "N", "B", "B", "B", "B", "B", "B", "N", "N", "N", "N", "N", "N", "B", "B", "B", "B", "B", "B", "N", "N", "N", "N", "N", "N", "B", "B", "B", "B", "B", "B", "N", "N", "N", "N", "N", "N", "B", "B", "B", "B", "B", "B", "N", "N", "N", "N", "N", "N", "B", "B", "B", "B", "B", "B", "N", "N", "N", "N", "N", "N", "B", "B", "B", "B", "B", "B", "N", "N", "N", "N", "N", "N", "B", "B", "B", "B", "B", "B", "N", "N", "N", "N", "N", "N", "B", "B", "B", "B", "B", "B", "B", "B", "B", "B", "B", "B", "N", "N", "N", "N", "N", "N", "B", "B", "B", "B", "B", "B", "N", "N", "N", "N", "N", "N", "B", "B", "B", "B", "B", "B", "N", "N", "N", "N", "N", "N", "B", "B", "B", "B", "B", "B", "N", "N", "N", "N", "N", "N", "B", "B", "B", "B", "B", "B", "N", "N", "N", "N", "N", "N", "Ca", "Ca", "Ca", "Ca", "Ge", "Ge", "Ge", "Ge", "Ge", "Ge", "Ge", "Ge", "Ca", "Ca", "Ca", "Ca", "Ge", "Ge", "Ge", "Ge", "Ge", "Ge", "Ge", "Ge", "Ca", "Ca", "Ca", "Ca"], "cartesian_positions_angstrom": [[-2.844, 7.153, -14.875], [-4.78, 3.539, -14.875], [-0.936, 3.522, -14.854], [-6.687, 7.135, -14.856], [-2.852, 4.772, -13.735], [-4.775, 1.159, -13.737], [-6.702, 4.756, -13.703], [-0.924, 1.143, -13.704], [-2.874, 7.093, -11.843], [-4.754, 3.476, -11.839], [-0.982, 3.413, -11.772], [-6.643, 7.025, -11.771], [-5.113, 6.2, -9.657], [-2.55, 2.583, -9.658], [-0.009, 2.584, -9.637], [-7.652, 6.201, -9.645], [-2.557, 6.213, -9.623], [-5.107, 2.596, -9.623], [-6.388, 1.925, -9.363], [-1.272, 5.544, -9.365], [-3.828, 1.922, -9.356], [-3.835, 5.534, -9.358], [-1.281, 1.912, -9.349], [-6.382, 5.525, -9.354], [-1.278, 4.457, -8.349], [-6.386, 0.839, -8.346], [-3.832, 4.448, -8.349], [-1.278, 0.826, -8.345], [-3.83, 0.834, -8.347], [-6.387, 4.444, -8.344], [-5.109, 7.196, -8.296], [-2.553, 3.584, -8.302], [-7.671, 3.576, -8.286], [-7.66, 7.19, -8.292], [-5.107, 3.574, -8.286], [-2.556, 7.186, -8.283], [-5.11, 6.297, -7.041], [-2.551, 2.682, -7.048], [-7.666, 6.296, -7.036], [-7.664, 2.68, -7.032], [-5.11, 2.684, -7.03], [-2.563, 6.297, -7.026], [-6.387, 5.405, -6.975], [-1.282, 5.41, -6.973], [-6.386, 1.798, -6.976], [-1.275, 1.788, -6.982], [-3.836, 5.403, -6.982], [-3.832, 1.793, -6.978], [-6.387, 0.885, -5.754], [-1.28, 4.497, -5.75], [-6.384, 4.501, -5.745], [-1.276, 0.89, -5.746], [-3.832, 4.496, -5.755], [-3.829, 0.887, -5.746], [-5.105, -0.01, -5.73], [-2.555, 3.599, -5.734], [-7.666, -0.011, -5.726], [-7.662, 3.606, -5.728], [-5.11, 3.602, -5.724], [-2.552, -0.009, -5.723], [-5.108, 6.309, -4.479], [-7.665, 6.311, -4.477], [-7.666, 2.701, -4.477], [-2.551, 2.7, -4.478], [-2.554, 6.313, -4.475], [-5.108, 2.698, -4.475], [-6.386, 5.418, -4.454], [-1.274, 1.804, -4.453], [-6.387, 1.805, -4.456], [-1.277, 5.417, -4.456], [-3.829, 5.414, -4.46], [-3.829, 1.806, -4.454], [-1.278, 4.517, -3.194], [-1.278, 0.903, -3.194], [-6.387, 4.517, -3.194], [-6.387, 0.903, -3.194], [-3.832, 4.517, -3.194], [-3.832, 0.903, -3.194], [0.0, 0.0, -3.194], [0.0, 3.613, -3.194], [-5.11, 0.0, -3.194], [-5.11, 3.613, -3.194], [-2.555, 0.0, -3.194], [-2.555, 3.613, -3.194], [0.0, 6.323, -1.916], [0.0, 2.71, -1.916], [-5.11, 6.323, -1.916], [-5.11, 2.71, -1.916], [-2.555, 6.323, -1.916], [-2.555, 2.71, -1.916], [-6.387, 1.807, -1.916], [-6.387, 5.42, -1.916], [-3.832, 1.807, -1.916], [-3.832, 5.42, -1.916], [-1.278, 1.807, -1.916], [-1.278, 5.42, -1.916], [-6.387, 0.903, -0.639], [-6.387, 4.517, -0.639], [-3.832, 0.903, -0.639], [-3.832, 4.517, -0.639], [-1.278, 0.903, -0.639], [-1.278, 4.517, -0.639], [-5.11, 3.613, -0.639], [-5.11, 7.227, -0.639], [-2.555, 3.613, -0.639], [-2.555, 7.227, -0.639], [0.0, 3.613, -0.639], [0.0, 7.227, -0.639], [-5.11, 2.71, 0.639], [-5.11, 6.323, 0.639], [-2.555, 2.71, 0.639], [-2.555, 6.323, 0.639], [-7.665, 2.71, 0.639], [-7.665, 6.323, 0.639], [-3.832, 5.42, 0.639], [-3.832, 1.807, 0.639], [-1.278, 5.42, 0.639], [-1.278, 1.807, 0.639], [-6.387, 5.42, 0.639], [-6.387, 1.807, 0.639], [-3.832, 4.517, 1.916], [-3.832, 0.903, 1.916], [-1.278, 4.517, 1.916], [-1.278, 0.903, 1.916], [-6.387, 4.517, 1.916], [-6.387, 0.903, 1.916], [-2.555, 0.0, 1.916], [-2.555, 3.613, 1.916], [0.0, 0.0, 1.916], [0.0, 3.613, 1.916], [-5.11, 0.0, 1.916], [-5.11, 3.613, 1.916], [-2.555, 6.323, 3.194], [-2.555, 2.71, 3.194], [0.0, 6.323, 3.194], [0.0, 2.71, 3.194], [-5.11, 6.323, 3.194], [-5.11, 2.71, 3.194], [-1.278, 1.807, 3.194], [-1.278, 5.42, 3.194], [-6.387, 1.807, 3.194], [-6.387, 5.42, 3.194], [-3.832, 1.807, 3.194], [-3.832, 5.42, 3.194], [-7.668, -0.003, 4.458], [-5.113, 3.611, 4.457], [-5.11, -0.004, 4.456], [-7.67, 3.613, 4.456], [-2.559, 3.614, 4.455], [-2.562, -0.005, 4.456], [-3.838, 4.508, 4.477], [-6.389, 0.89, 4.474], [-3.837, 0.894, 4.476], [-1.284, 0.891, 4.476], [-6.392, 4.504, 4.474], [-1.282, 4.509, 4.477], [-6.396, 1.795, 5.727], [-3.837, 1.802, 5.725], [-1.286, 1.797, 5.73], [-3.838, 5.41, 5.73], [-6.39, 5.408, 5.727], [-1.282, 5.417, 5.726], [-7.666, 6.307, 5.751], [-2.561, 2.698, 5.749], [-5.119, 2.693, 5.748], [-7.674, 2.693, 5.747], [-5.115, 6.308, 5.749], [-2.564, 6.309, 5.752], [-7.675, -0.008, 6.974], [-5.114, 3.599, 6.973], [-7.673, 3.601, 6.976], [-2.56, 3.604, 6.977], [-5.118, -0.012, 6.979], [-2.566, -0.008, 6.977], [-3.844, 0.882, 7.03], [-1.284, 4.493, 7.024], [-6.396, 0.876, 7.031], [-6.393, 4.487, 7.032], [-1.289, 0.88, 7.038], [-3.839, 4.49, 7.034], [-1.29, 5.389, 8.279], [-3.842, 1.773, 8.287], [-6.394, 5.385, 8.289], [-6.397, 1.769, 8.287], [-3.844, 5.385, 8.291], [-1.288, 1.778, 8.298], [-7.674, 6.254, 8.335], [-5.12, 2.636, 8.338], [-2.568, 6.258, 8.341], [-5.119, 6.256, 8.346], [-2.567, 2.643, 8.345], [-7.672, 2.639, 8.345], [-5.115, 3.724, 9.329], [-7.68, 0.112, 9.338], [-2.564, 0.116, 9.345], [-2.569, 3.73, 9.355], [-5.114, 0.115, 9.362], [-7.67, 3.727, 9.357], [-1.288, 4.413, 9.606], [-6.401, 0.777, 9.62], [-3.839, 0.792, 9.628], [-6.386, 4.391, 9.634], [-3.85, 4.397, 9.637], [-1.286, 0.779, 9.644], [-5.133, 4.998, 11.823], [-7.103, 1.403, 11.887], [-3.153, 1.412, 11.893], [-1.305, 5.05, 11.934], [-5.125, 0.12, 13.764], [-7.041, 3.733, 13.809], [-3.219, 3.736, 13.815], [-1.296, 0.119, 13.85], [-5.13, 4.986, 14.934], [-7.025, 1.358, 14.95], [-3.228, 1.359, 14.953], [-1.294, 4.962, 14.972], [-1.296, 0.12, 17.021], [-7.039, 3.73, 17.014], [-5.128, 0.114, 17.009], [-3.218, 3.732, 17.014], [-3.212, 6.066, 18.933], [-1.294, 2.455, 18.93], [-7.042, 6.066, 18.932], [-5.125, 2.45, 18.934], [-5.126, 4.824, 19.947], [-3.207, 1.212, 19.946], [-1.294, 4.827, 19.945], [-7.043, 1.214, 19.944], [-7.046, 3.549, 21.871], [-5.125, -0.065, 21.866], [-3.207, 3.547, 21.868], [-1.287, -0.064, 21.872]]}, "structure_relaxed_in_r2scan": {"lattice_angstrom": [[0.0, 7.227, 0.0], [-7.665, 0.0, 0.0], [-0.334, -0.615, 38.808]], "species": ["Ge", "Ge", "Ge", "Ge", "Ge", "Ge", "Ge", "Ge", "Ca", "Ca", "Ca", "Ca", "N", "N", "N", "N", "N", "N", "B", "B", "B", "B", "B", "B", "N", "N", "N", "N", "N", "N", "B", "B", "B", "B", "B", "B", "N", "N", "N", "N", "N", "N", "B", "B", "B", "B", "B", "B", "N", "N", "N", "N", "N", "N", "B", "B", "B", "B", "B", "B", "N", "N", "N", "N", "N", "N", "B", "B", "B", "B", "B", "B", "N", "N", "N", "N", "N", "N", "B", "B", "B", "B", "B", "B", "N", "N", "N", "N", "N", "N", "B", "B", "B", "B", "B", "B", "N", "N", "N", "N", "N", "N", "B", "B", "B", "B", "B", "B", "N", "N", "N", "N", "N", "N", "B", "B", "B", "B", "B", "B", "N", "N", "N", "N", "N", "N", "B", "B", "B", "B", "B", "B", "N", "N", "N", "N", "N", "N", "B", "B", "B", "B", "B", "B", "B", "B", "B", "B", "B", "B", "N", "N", "N", "N", "N", "N", "B", "B", "B", "B", "B", "B", "N", "N", "N", "N", "N", "N", "B", "B", "B", "B", "B", "B", "N", "N", "N", "N", "N", "N", "B", "B", "B", "B", "B", "B", "N", "N", "N", "N", "N", "N", "B", "B", "B", "B", "B", "B", "N", "N", "N", "N", "N", "N", "Ca", "Ca", "Ca", "Ca", "Ge", "Ge", "Ge", "Ge", "Ge", "Ge", "Ge", "Ge", "Ca", "Ca", "Ca", "Ca", "Ge", "Ge", "Ge", "Ge", "Ge", "Ge", "Ge", "Ge", "Ca", "Ca", "Ca", "Ca"], "cartesian_positions_angstrom": [[-2.828, 6.765, -14.961], [-4.825, 3.152, -14.959], [-0.944, 3.224, -14.845], [-6.707, 6.837, -14.845], [-2.943, 4.38, -13.852], [-4.708, 0.766, -13.851], [-6.672, 4.467, -13.758], [-0.979, 0.853, -13.76], [-2.763, 6.59, -11.87], [-4.885, 2.979, -11.869], [-0.964, 3.344, -11.648], [-6.688, 6.959, -11.645], [-5.117, 6.257, -9.603], [-2.548, 2.643, -9.604], [-0.036, 2.674, -9.574], [-7.629, 6.285, -9.574], [-2.589, 6.314, -9.57], [-5.078, 2.702, -9.57], [-6.392, 1.878, -9.674], [-1.274, 5.489, -9.672], [-3.832, 2.009, -9.317], [-3.834, 5.621, -9.316], [-1.27, 1.985, -9.299], [-6.394, 5.598, -9.298], [-1.286, 4.518, -8.333], [-6.384, 0.903, -8.333], [-3.83, 4.516, -8.31], [-1.277, 0.876, -8.312], [-3.838, 0.904, -8.312], [-6.393, 4.489, -8.311], [-5.131, 7.267, -8.328], [-2.538, 3.653, -8.329], [-7.695, 3.615, -8.339], [-7.64, 7.229, -8.339], [-5.11, 3.615, -8.326], [-2.559, 7.228, -8.327], [-5.112, 6.332, -7.021], [-2.556, 2.717, -7.022], [-7.665, 6.322, -7.021], [-7.668, 2.71, -7.021], [-5.11, 2.719, -7.018], [-2.559, 6.333, -7.019], [-6.393, 5.426, -6.997], [-1.281, 5.422, -7.05], [-6.389, 1.808, -7.05], [-1.274, 1.812, -6.997], [-3.831, 5.437, -6.996], [-3.838, 1.822, -6.997], [-6.388, 0.906, -5.752], [-1.276, 4.519, -5.752], [-6.388, 4.516, -5.743], [-1.278, 0.903, -5.742], [-3.833, 4.52, -5.744], [-3.832, 0.907, -5.743], [-5.115, 0.007, -5.745], [-2.55, 3.621, -5.747], [-7.663, -0.001, -5.753], [-7.667, 3.611, -5.751], [-5.113, 3.614, -5.747], [-2.553, 0.0, -5.746], [-5.11, 6.324, -4.469], [-7.664, 6.326, -4.471], [-7.665, 2.711, -4.469], [-2.555, 2.712, -4.47], [-2.554, 6.324, -4.468], [-5.11, 2.712, -4.47], [-6.389, 5.422, -4.467], [-1.276, 1.809, -4.466], [-6.388, 1.808, -4.473], [-1.275, 5.421, -4.474], [-3.832, 5.423, -4.466], [-3.832, 1.81, -4.466], [-1.278, 4.517, -3.194], [-1.278, 0.903, -3.194], [-6.387, 4.517, -3.194], [-6.387, 0.903, -3.194], [-3.832, 4.517, -3.194], [-3.832, 0.903, -3.194], [0.0, 0.0, -3.194], [0.0, 3.613, -3.194], [-5.11, 0.0, -3.194], [-5.11, 3.613, -3.194], [-2.555, 0.0, -3.194], [-2.555, 3.613, -3.194], [0.0, 6.323, -1.916], [0.0, 2.71, -1.916], [-5.11, 6.323, -1.916], [-5.11, 2.71, -1.916], [-2.555, 6.323, -1.916], [-2.555, 2.71, -1.916], [-6.387, 1.807, -1.916], [-6.387, 5.42, -1.916], [-3.832, 1.807, -1.916], [-3.832, 5.42, -1.916], [-1.278, 1.807, -1.916], [-1.278, 5.42, -1.916], [-6.387, 0.903, -0.639], [-6.387, 4.517, -0.639], [-3.832, 0.903, -0.639], [-3.832, 4.517, -0.639], [-1.278, 0.903, -0.639], [-1.278, 4.517, -0.639], [-5.11, 3.613, -0.639], [-5.11, 7.227, -0.639], [-2.555, 3.613, -0.639], [-2.555, 7.227, -0.639], [0.0, 3.613, -0.639], [0.0, 7.227, -0.639], [-5.11, 2.71, 0.639], [-5.11, 6.323, 0.639], [-2.555, 2.71, 0.639], [-2.555, 6.323, 0.639], [-7.665, 2.71, 0.639], [-7.665, 6.323, 0.639], [-3.832, 5.42, 0.639], [-3.832, 1.807, 0.639], [-1.278, 5.42, 0.639], [-1.278, 1.807, 0.639], [-6.387, 5.42, 0.639], [-6.387, 1.807, 0.639], [-3.832, 4.517, 1.916], [-3.832, 0.903, 1.916], [-1.278, 4.517, 1.916], [-1.278, 0.903, 1.916], [-6.387, 4.517, 1.916], [-6.387, 0.903, 1.916], [-2.555, 0.0, 1.916], [-2.555, 3.613, 1.916], [0.0, 0.0, 1.916], [0.0, 3.613, 1.916], [-5.11, 0.0, 1.916], [-5.11, 3.613, 1.916], [-2.555, 6.323, 3.194], [-2.555, 2.71, 3.194], [0.0, 6.323, 3.194], [0.0, 2.71, 3.194], [-5.11, 6.323, 3.194], [-5.11, 2.71, 3.194], [-1.278, 1.807, 3.194], [-1.278, 5.42, 3.194], [-6.387, 1.807, 3.194], [-6.387, 5.42, 3.194], [-3.832, 1.807, 3.194], [-3.832, 5.42, 3.194], [-7.668, -0.0, 4.473], [-5.109, 3.616, 4.462], [-5.109, 0.001, 4.468], [-7.667, 3.612, 4.466], [-2.552, 3.611, 4.467], [-2.552, -0.001, 4.473], [-3.83, 4.517, 4.47], [-6.388, 0.901, 4.466], [-3.831, 0.903, 4.468], [-1.278, 0.905, 4.476], [-6.389, 4.516, 4.47], [-1.278, 4.516, 4.469], [-6.39, 1.799, 5.742], [-3.832, 1.799, 5.744], [-1.278, 1.796, 5.764], [-3.826, 5.425, 5.745], [-6.392, 5.425, 5.745], [-1.277, 5.422, 5.747], [-7.667, 6.322, 5.751], [-2.557, 2.705, 5.748], [-5.111, 2.71, 5.735], [-7.665, 2.705, 5.747], [-5.109, 6.322, 5.751], [-2.551, 6.321, 5.751], [-7.669, -0.007, 7.048], [-5.109, 3.625, 6.985], [-7.668, 3.622, 6.995], [-2.551, 3.622, 6.996], [-5.11, 0.017, 6.999], [-2.55, -0.01, 7.049], [-3.827, 0.899, 7.018], [-1.277, 4.522, 7.023], [-6.391, 0.901, 7.017], [-6.386, 4.526, 7.018], [-1.278, 0.891, 7.044], [-3.832, 4.527, 7.018], [-1.278, 5.456, 8.333], [-3.826, 1.806, 8.311], [-6.4, 5.452, 8.333], [-6.393, 1.806, 8.311], [-3.819, 5.452, 8.333], [-1.276, 1.774, 8.373], [-7.665, 6.315, 8.347], [-5.109, 2.693, 8.271], [-2.555, 6.315, 8.349], [-5.109, 6.325, 8.345], [-2.555, 2.691, 8.302], [-7.663, 2.692, 8.302], [-5.11, 3.748, 9.287], [-7.663, 0.052, 9.659], [-2.559, 0.052, 9.662], [-2.56, 3.77, 9.311], [-5.111, 0.268, 9.331], [-7.66, 3.77, 9.311], [-1.278, 4.414, 9.581], [-6.37, 0.92, 9.558], [-3.852, 0.919, 9.558], [-6.373, 4.424, 9.58], [-3.847, 4.424, 9.58], [-1.278, 0.934, 9.63], [-5.116, 5.372, 11.604], [-7.133, 1.487, 11.739], [-3.101, 1.487, 11.741], [-1.282, 5.61, 11.641], [-5.117, 0.373, 13.736], [-7.033, 3.983, 13.675], [-3.2, 3.983, 13.674], [-1.284, 0.409, 13.87], [-5.117, 5.205, 14.782], [-7.001, 1.631, 14.874], [-3.233, 1.631, 14.873], [-1.284, 5.194, 14.82], [-1.287, 0.347, 16.937], [-7.023, 3.965, 16.888], [-5.116, 0.346, 16.906], [-3.21, 3.964, 16.885], [-3.206, 6.292, 18.862], [-1.284, 2.701, 18.848], [-7.032, 6.302, 18.853], [-5.115, 2.686, 18.864], [-5.126, 5.089, 19.892], [-3.191, 1.476, 19.885], [-1.28, 5.1, 19.891], [-7.04, 1.488, 19.889], [-7.049, 3.84, 21.852], [-5.118, 0.198, 21.811], [-3.201, 3.807, 21.812], [-1.269, 0.227, 21.85]]}}], "notes_on_the_results": {"notes": ["the search could add or remove atoms at the chemical potentials given, as if from a reservoir, and the interface energy includes what that gained; had the two crystals been their only source, with pure elements left over, the same cells would give 3.40 J/m², or less if those elements reacted in turn"]}, "run_times": ["structure search with the learned potential PET-MAD (232 atoms): 1,274 s on 16 vCPUs (AMD EPYC).", "r²SCAN relaxation in our DFT code (232 atoms): 597 s on 16 vCPUs (AMD EPYC).", "r²SCAN single point in our DFT code (232 atoms): 584 s on 16 vCPUs (AMD EPYC)."]}